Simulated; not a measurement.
{"formula": "CaYbBr4", "space_group": "C2/m", "property": "refractive index and optical absorption", "method": {"name": "r²SCAN+rVV10 by independent particles, moved to HSE06's gap, without excitons, local fields, phonons or spin–orbit coupling", "program": "dft", "known_error": "We have no test on compounds of ytterbium, and in our tests on 54 other crystals with direct gaps over 1.2 eV, it missed the refractive index measured below the gap by 3% on average."}, "notes": ["The onsets share the error of HSE06's gap. In our tests on two compounds of divalent ytterbium, HSE06's gap without spin–orbit coupling was 0.3 and 0.85 eV narrower than the measured one.", "HSE06 puts ytterbium's filled 4f levels too high, so a gap that starts from them is too narrow, and far too narrow with the coupling.", "Coordinates of k are in the reciprocal axes of the conventional cell.", "The remaining notes are on the crystal's structure and ground state.", "r²SCAN binds trivalent Yb too weakly, by about 0.6 eV for each Yb atom beyond its usual error, and divalent YbCl₂ by 0.4, in our tests against measurement.", "r²SCAN puts ytterbium's filled 4f states too high, so the real gap may be much wider than r²SCAN's.", "With spin–orbit coupling a gap in r²SCAN+rVV10 is usually too narrow, so it needn't be nearer the real one than the gap without."], "caution": "Some of these results are doubtful; see the notes after them.", "structure": {"cell": {"a": 14.487, "b": 4.191, "c": 7.26, "beta": 120.07}, "sites": [["Ca", "2a", 0, 0, 0], ["Yb", "2d", 0, 0.5, 0.5], ["Br", "4i", 0.1259, 0, 0.4603], ["Br", "4i", 0.3744, 0, 0.0421]], "relaxed_in": "r²SCAN+rVV10", "starting_structure": "a calculated one from the Open Quantum Materials Database"}, "values": {"refractive_index_at_long_wavelengths": 1.78, "electronic_permittivity": 3.17, "refractive_index_at_589_nm": 1.82, "refractive_index_at_589_nm_by_polarisation": {"perpendicular to the bc plane": 1.76, "along b": 1.85, "along c": 1.86}, "birefringence_at_long_wavelengths": 0.076, "birefringence_at_589_nm": 0.1, "abbe_number": 21, "onset_of_direct_absorption_at_1_per_μm_eV": 3.32, "onset_above_band_gap_eV": 0.03, "onset_of_direct_absorption_at_10_per_μm_eV": 3.55, "direct_absorption_at_589_nm_per_μm": 0, "efficiency_of_an_ideal_solar_cell_0.5_μm_thick_by_direct_absorption_percent": 2.1}, "ground_state": {"method": "r²SCAN+rVV10", "program": "dft", "energy_above_hull_meV_per_atom": 1, "magnetic_order": "none"}, "notes_on_the_results": {"notes": ["The shift to HSE06's gap, of 2.29 eV, is probably set by d or f levels. It would then be false for the other transitions, and this spectrum far from the real one.", "Every transition is moved up by 2.29 eV, which makes the least direct gap 3.30 eV, as in HSE06. That is also its band gap, to within 0.02 eV.", "The transition across r²SCAN+rVV10's least direct gap, at the zone-boundary point k = (1, 0, 0), is weak: its Kane energy 2|p|²/m is 0.07 eV, as a mean over polarisations. That is summed over the 2 transitions within about 0.03 eV of the lowest. No transition at that point up to 3.0 eV higher has a mean Kane energy of 1 eV.", "Some polarisation reaches 1 per μm at 3.30 eV, and at 3.40 eV all of them do, a spread of 0.10 eV. The first polarisation lies along b and the last perpendicular to the bc plane, 90° apart.", "Up to 10 eV, the mean ε₂, smoothed by 0.1 eV, has peaks of 1.2 at 3.7 eV and 4.7 at 8.8 eV.", "The shift exceeds the gap that it corrects, so the strength of the absorption near the edge is uncertain. Local fields would lower the index and the absorption most for light polarised perpendicular to its layers. In our tests on four layered semiconductors, that index less the one within the layers was 0.2 to 0.6 too high, so a large birefringence may be half the real one, and a small one many times too small or of the wrong sign. r²SCAN+rVV10 misplaces the f levels of Yb, so the transitions from or to them are unreliable.", "Spin–orbit coupling, which is left out, narrows the least direct gap by 0.63 eV, and may move the onsets by as much. The Abbe number would be lower, with the edge so near to blue light. A solar cell's efficiency could be far from this one."]}, "run_times": {"this_property": ["HSE06 single point with band energies (6 atoms, 108 k-points, bands at 6 k-points): 88 s on 16 vCPUs (AMD EPYC).", "r²SCAN+rVV10 single point with independent-particle optics (6 atoms, 96 k-points, 48-point k-mesh for the optics, 75 bands, k·p interpolation between the k-points): 83 s on 4 vCPUs (Intel Xeon).", "r²SCAN+rVV10 single point with independent-particle optics (6 atoms, 96 k-points, 1 k-point for the optics, 21 empty bands): 43 s on 4 vCPUs (Intel Xeon).", "Together these used 32 vCPU-minutes."]}}